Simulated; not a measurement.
{"formula": "CrTi3S6", "space_group": "R-3", "property": "electric field gradients and quadrupole couplings", "method": {"name": "r²SCAN", "program": "dft", "known_error": "In our tests on 74 crystals, none a known magnet or with a U, 83 quadrupole couplings lay typically 10% from the measured ones, but small ones can be far off, and in four salts with nearly degenerate d orbitals Fe's Mössbauer splittings were mostly 1.6 to 3 times too large."}, "notes": ["The gradients are for atoms at rest. Vzz is the tensor's principal value of largest size. A coupling is the size of eQVzz/h, for the isotope's tabulated quadrupole moment Q (Stone, IAEA, INDC(NDS)-0833, 2021). A site's number counts its element's sites in the structure's order.", "The gradients are those of the magnetic state, whose order, uneven filling of the orbitals or slight distortion can give a site a gradient or an asymmetry that the structure's symmetry forbids. Where it makes a site's atoms differ, the largest is given. An NQR line leaves out the hyperfine field of that order, which would split it.", "The remaining notes are on the crystal's structure and ground state.", "Without a U, r²SCAN can turn an insulating sulfide or selenide with moments into a metal, as r²SCAN did GaV₄S₈ in our tests, though most such metals had no gap in HSE06 either.", "r²SCAN can give a metal moments that are too large, or that the real one lacks, and can choose the wrong order."], "caution": "Some of these results are doubtful; see the notes after them.", "structure": {"cell": {"a": 5.916, "c": 17.529}, "sites": [["Cr", "3a", 0, 0, 0], ["Ti", "3b", 0, 0, 0.5], ["Ti", "6c", 0, 0, 0.172], ["S", "18f", 0.0029, 0.34, 0.751]], "relaxed_in": "r²SCAN", "starting_structure": "a calculated one from the Alexandria database"}, "values": {"sites": {"Cr": {"Vzz_1e21_V_per_m2": -1.11, "asymmetry": 0.0, "isotope": "53Cr", "quadrupole_coupling_size_MHz": 4.03, "highest_NQR_line_MHz": 2.02}, "Ti1": {"Vzz_1e21_V_per_m2": -1.63, "asymmetry": 0.0, "Vzz_axis": "along c", "isotope": "49Ti", "quadrupole_coupling_size_MHz": 9.75, "highest_NQR_line_MHz": 2.09}, "Ti2": {"Vzz_1e21_V_per_m2": -2.35, "asymmetry": 0.0, "Vzz_axis": "along c", "isotope": "49Ti", "quadrupole_coupling_size_MHz": 14.1, "highest_NQR_line_MHz": 3.01}, "S": {"Vzz_1e21_V_per_m2": 2.89, "asymmetry": 0.59, "isotope": "33S", "quadrupole_coupling_size_MHz": 4.85, "highest_NQR_line_MHz": 2.56}}}, "ground_state": {"method": "r²SCAN", "program": "dft", "energy_above_hull_meV_per_atom": 2, "magnetic_order": "antiferromagnetic"}, "notes_on_the_results": {"notes": ["At Cr and S, a coarser mesh of k-points may change the gradient by up to a quarter, or by 0.04 × 10²¹ V/m² where it is small."]}, "run_times": {"this_property": ["r²SCAN single point with electric field gradients, 2 runs (20 atoms, spin-polarised): 49 s (324 k-points) and 2.0 min (578 k-points) on 16 vCPUs (AMD EPYC)."]}}